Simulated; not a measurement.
{"formula": "NiIrGe2", "space_group": "P2_1/m", "property": "orbital make-up of the electronic states", "method": {"name": "r²SCAN, with Löwdin's projections of the states", "program": "our DFT code", "known_error": "In our tests on 61 crystals, our DFT code and VASP agreed within 0.05 eV on a centre and 1 point on a share nine times in ten, but another choice of orbitals often changes a share by 10 to 60% of itself, and typically moves a centre by 0.1 eV, or by 0.3 for an early metal's d and 0.7 for a metal's p."}, "notes": ["Our DFT code projects the states on free atoms' orbitals, made orthogonal by Löwdin's method, and our own script averages over energy, so counts and shares are approximate.", "A shell's centre is the mean energy of the middle 80% of its filled states, over all its element's atoms, and its marks are the means around their 10% and 90% points. Its count includes its share of the bonds, so a formally empty shell has one too.", "Energies are from the Fermi level, and states are counted down to −12 eV, or −17 for Ge 4s and Ge 4p. A shell may have gaps between its marks, so its centre is a mean and needn't be a level. Weight in a distant band can pull a mark far out, and the centre too.", "Densities of states are of both spins, and are converged to about 5%, except beside narrow peaks and in dips. Those at the Fermi level are averaged over about 0.1 eV, so beside a steep edge they take in its tail.", "The rest of the states lies in shells that aren't named, such as most elements' outer s, or in no orbital, as between the atoms. Most metals' empty p shells aren't projected on, so their neighbours' counts and shares take in part of that weight.", "These states are calculated without spin–orbit coupling, which would split Ir 5d."], "caution": "The crystal's structure or ground state is in some doubt; see the notes after the results.", "structure": {"cell": {"a": 5.283, "b": 3.599, "c": 6.16, "beta": 90.11}, "sites": [["Ni", "2e", 0.0054, 0.25, 0.2109], ["Ir", "2e", 0.5004, 0.25, 0.2971], ["Ge", "2e", 0.1885, 0.25, 0.5898], ["Ge", "2e", 0.6993, 0.25, 0.922]], "relaxed_in": "r²SCAN", "starting_structure": "a calculated one from the Open Quantum Materials Database"}, "values": {"filled_shells": {"Ni 3d": {"electrons_per_atom": 8.8, "centre_eV": -2.28, "lower_mark_eV": -4.0, "upper_mark_eV": -1.1}, "Ir 5d": {"electrons_per_atom": 8.1, "centre_eV": -3.24, "lower_mark_eV": -6.2, "upper_mark_eV": -1.1}, "Ge 4s": {"electrons_per_atom": 1.5, "centre_eV": -9.17, "lower_mark_eV": -11.6, "upper_mark_eV": -3.7}, "Ge 4p": {"electrons_per_atom": 2.8, "centre_eV": -4.09, "lower_mark_eV": -8.0, "upper_mark_eV": -1.1}}, "states_at_the_fermi_level_per_eV_per_atom": 0.21, "mean_states_per_eV_per_atom_in_ranges_from_the_fermi_level": {"−1.5 to 0 eV": 0.68, "−0.3 to 0 eV": 0.26, "0 to 0.3 eV": 0.25, "0 to 1.5 eV": 0.32}, "shares_at_the_fermi_level_percent": {"Ge 4p": 36, "Ni 3d": 27, "Ir 5d": 26, "Ge 4s": 6, "the rest": 5}, "states_at_the_fermi_level_per_eV_per_atom_of_its_element": {"Ni 3d": 0.22, "Ir 5d": 0.22, "Ge 4s": 0.025, "Ge 4p": 0.15}}, "ground_state": {"method": "r²SCAN", "program": "our DFT code", "energy_above_hull_meV_per_atom": 15, "magnetic_order": "none"}, "notes_on_the_results": {"notes": ["Within 1.5 eV of the Fermi level the density of states, per eV and atom and averaged over about 0.1 eV, is highest (1.22) at −1.40 eV. Within 1.5 eV of the Fermi level it is lowest (0.21) at the Fermi level.", "The remaining notes are on the crystal's structure and ground state.", "The crystal lies 15 meV per atom above another structure of this formula, one from OQMD in space group Pmn2_1."]}, "run_times": {"this_property": ["Our DFT code, r²SCAN single point with density of states (8 atoms, 420 k-points, 2,574-point k-mesh for the density of states): 41 s on 16 vCPUs (AMD EPYC)."]}}